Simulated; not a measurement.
{"formula": "La4Ag3Au2", "space_group": "P-3m1", "property": "Bader charges", "method": {"name": "r²SCAN, with Bader's analysis of the density", "program": "our DFT code", "known_error": "In our tests on over 100 crystals, our DFT code's and VASP's mean charges of an element differed by 0.01 e in the median, and by about 0.3 e at most, in perchlorates, where our DFT code's match a calculation with all the electrons."}, "notes": ["Sites are numbered by element in the order of the structure's list, and are given only where an element's atoms differ by 0.05 e or more.", "A Bader charge is not an oxidation state: in a salt it's usually smaller, and in an alloy it also counts how the atoms share the space.", "Our own script averages the atoms' charges, and gives any maximum of the density on a bond between two like atoms of a non-metal or metalloid to those atoms.", "Electrons between the atoms, as in an electride, count as an atom's unless the density has a maximum there.", "The values leave out spin–orbit coupling."], "values": {"mean_charges_e": {"La": 1.33, "Ag": -0.8, "Au": -1.47}, "charges_of_unlike_sites_e": {"La1": 1.26, "La2": 1.41, "Ag1": -0.94, "Ag2": -0.73}, "mean_basin_volumes_Å3": {"La": 23.6, "Ag": 25.9, "Au": 30.3}}, "structure": {"cell": {"a": 5.157, "c": 10.103}, "sites": [["La", "2c", 0, 0, 0.3453], ["La", "2d", "1/3", "2/3", 0.1244], ["Ag", "1a", 0, 0, 0], ["Ag", "2d", "1/3", "2/3", 0.5089], ["Au", "2d", "1/3", "2/3", 0.8115]], "relaxed_in": "r²SCAN", "starting_structure": "a calculated one from the Alexandria database"}, "ground_state": {"method": "r²SCAN", "program": "our DFT code", "energy_above_hull_meV_per_atom": 69, "magnetic_order": "none"}, "run_times": {"this_property": ["Our DFT code, r²SCAN single point with Bader charges (9 atoms, 450 k-points): 32 s on 4 vCPUs (AMD EPYC)."]}}